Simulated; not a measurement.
{"material": "amorphous Ti₄₂Te₅₈ oxide", "family": "optical oxide films and glasses", "design": {"base": "Te", "second": "Ti", "second_percent": 42, "third": null, "third_percent": 0, "fourth": null, "fourth_percent": 0}, "nominal_atomic_percent": {"O": 66.67, "Te": 19.33, "Ti": 14.0}, "method": "One cell of this glass, which learned potentials quenched from the melt and DFT then relaxed. One cell's values scatter about the glass's. Springs kept the hot anions from pairing. So fast a quench leaves more disorder than a real glass has, and the composition may really crystallise or unmix. VASP then calculated the cells in r²SCAN+rVV10 at one k-point, without spin. A learned potential proposes how the ions follow a strain or a field, and directions in which it slides are pinned. That can leave one cell's modulus a fifth too high. The moduli are Voigt's averages, an upper bound. Neighbours are counted within 1.32 times the cation's usual distance to its three nearest anions, and their means are over the cations. The mean bond length averages each kind of bond's median. The formation energy is from the elements' crystals and molecules, with no correction. The electrons' responses are plain r²SCAN's. The spectrum is of independent electrons on a finer mesh, with the empty bands raised by HSE06's shift. Tauc's line is fitted where α is 30,000 to 200,000 per cm, and no gap is given where it ends well below the cells' lowest transitions. The index is at 633 nm, from ε∞ in a finite field, with that spectrum's dispersion.", "check_against_measurements": {"summary": "Against measurements on dense films and bulk glasses of oxides and oxynitrides, this method's mean error, and its root-mean-square error in a change, were: density 1% low and 5% (45 cases); Young's modulus 18% low and 21% (29 cases); index 1% high and 3% (34 cases); dielectric constant κ 3% low and 37% (76 cases); Tauc gap 13% low and 23% (31 cases, and 1 with no value). Over amorphous materials of all sorts, they were 1% high and 2% for 50 bond lengths, and 1% high and 13% for 53 coordination numbers. No formation energy or thermal conductivity was compared.", "properties": {"density": {"bar": "met", "least_change_taken_as_resolved": "12%"}, "Young's modulus": {"bar": "missed, with an error in a change of 21% (23% among films), against a bar of 11% and 64% for predicting no change", "least_change_taken_as_resolved": "26%"}, "refractive index": {"bar": "missed, with an error in a change of 4.1% among films, against a bar of 3.5% and 19% for predicting no change", "least_change_taken_as_resolved": "7%"}, "dielectric constant κ": {"bar": "missed, with an error in a change of 37% (45% among films), against a bar of 15% and 90% for predicting no change", "least_change_taken_as_resolved": "57%"}, "Tauc gap": {"bar": "missed, with an error in a change of 23%, against a bar of 9% and 39% for predicting no change", "least_change_taken_as_resolved": "26%"}, "mean bond length": {"bar": "missed, with an error in a change of 2.7% among films, against a bar of 2% and 22% for predicting no change", "least_change_taken_as_resolved": "4%"}, "mean coordination number": {"bar": "missed, with an error in a change of 13% (15% among films), against a bar of 10% and 69% for predicting no change", "least_change_taken_as_resolved": "17%"}}}, "atoms_in_the_cell": {"O": 66, "Te": 19, "Ti": 14}, "density_g_per_cm3": 4.89, "youngs_modulus_gpa": 65.105, "mean_coordination": 4.576, "mean_bond_length_angstrom": 1.943, "formation_energy_ev_per_atom": -2.022, "static_dielectric_constant": 22.205, "refractive_index": 2.244, "tauc_gap_ev": 3.751, "bulk_modulus_gpa": 44.065, "shear_modulus_gpa": 25.964, "electronic_dielectric_constant": 4.733, "hse06_gap_between_levels_at_gamma_ev": 3.876, "failures": [], "structure_from_the_learned_potential": {"cubic_cell_side_angstrom": 11.089, "positions_angstrom": {"O": [[9.104, 7.495, 2.104], [4.593, 2.939, 5.782], [7.375, 6.568, 7.745], [6.926, 2.839, 7.932], [1.687, 5.305, 0.712], [7.762, 9.556, 6.225], [0.188, 2.998, 1.102], [3.71, 3.073, 10.227], [1.127, 8.901, 1.641], [10.064, 10.146, 2.814], [1.139, 0.407, 0.9], [7.194, 9.021, 3.448], [3.236, 4.958, 4.458], [3.67, 5.966, 6.779], [5.088, 0.303, 0.252], [5.785, 0.543, 2.847], [5.204, 0.185, 5.965], [6.212, 5.307, 5.755], [9.622, 8.597, 4.763], [1.598, 10.91, 4.792], [2.763, 5.933, 9.469], [3.336, 10.114, 2.883], [3.282, 8.7, 5.773], [4.874, 7.41, 8.463], [10.133, 2.677, 5.645], [10.411, 5.373, 10.501], [6.363, 6.752, 0.525], [9.565, 9.864, 8.452], [9.69, 4.44, 7.913], [7.202, 9.047, 8.755], [3.027, 2.941, 2.027], [8.521, 3.418, 3.393], [10.258, 9.838, 0.121], [4.628, 1.755, 8.177], [5.759, 2.918, 1.517], [3.654, 7.355, 0.556], [0.861, 4.305, 6.501], [0.65, 6.483, 8.197], [0.924, 9.561, 7.06], [1.972, 2.527, 4.947], [11.048, 1.525, 3.314], [5.561, 4.808, 8.901], [9.044, 7.708, 9.734], [5.042, 7.378, 4.611], [6.545, 2.195, 10.371], [6.889, 0.433, 7.812], [5.217, 8.81, 1.969], [0.889, 1.389, 7.064], [0.996, 7.939, 10.362], [0.841, 10.813, 9.341], [0.809, 3.06, 9.183], [4.546, 5.269, 2.176], [10.187, 0.008, 5.806], [9.682, 1.498, 8.137], [10.755, 5.343, 2.685], [6.868, 6.323, 3.006], [4.523, 10.269, 8.815], [7.296, 1.923, 5.321], [8.931, 3.02, 10.119], [8.866, 5.778, 4.425], [1.41, 6.85, 5.534], [8.164, 0.264, 10.222], [2.698, 7.389, 3.183], [3.027, 9.75, 0.021], [2.886, 3.497, 7.724], [7.517, 9.301, 0.631]], "Te": [[1.241, 4.209, 2.175], [10.657, 1.156, 1.502], [8.419, 3.452, 5.326], [4.713, 5.849, 0.322], [6.911, 6.868, 4.847], [8.685, 8.067, 7.904], [2.573, 2.149, 8.998], [6.013, 9.911, 7.305], [2.974, 7.21, 8.086], [4.838, 9.625, 10.56], [8.834, 5.301, 2.57], [0.036, 5.998, 6.469], [6.562, 1.223, 1.073], [5.157, 9.957, 3.554], [8.784, 10.338, 4.717], [2.511, 10.301, 6.33], [8.862, 4.816, 9.614], [10.643, 8.346, 3.021], [4.525, 3.521, 2.958]], "Ti": [[10.879, 10.903, 7.802], [5.364, 2.993, 9.251], [0.539, 1.361, 5.035], [2.923, 3.734, 5.888], [8.014, 1.606, 9.012], [0.986, 9.832, 10.872], [3.242, 6.832, 4.776], [7.06, 8.059, 1.845], [2.918, 8.636, 1.87], [5.685, 5.921, 7.551], [8.725, 9.576, 10.365], [10.91, 2.886, 7.673], [5.816, 1.815, 6.569], [1.001, 6.201, 10.213]]}}, "structure_relaxed_by_dft": {"cubic_cell_side_angstrom": 11.212, "positions_angstrom": {"O": [[9.169, 7.591, 2.155], [4.664, 2.812, 5.711], [7.463, 6.77, 8.021], [7.028, 2.8, 7.962], [1.509, 5.396, 0.536], [7.936, 9.718, 6.31], [0.167, 2.991, 1.145], [3.803, 3.171, 10.181], [1.149, 8.919, 1.598], [10.189, 10.249, 2.806], [1.143, 0.351, 0.965], [7.22, 9.15, 3.473], [3.247, 5.175, 4.794], [4.122, 6.536, 6.962], [5.106, 0.229, 0.159], [5.763, 0.515, 2.743], [5.376, 0.085, 6.074], [6.328, 5.486, 5.977], [9.729, 8.733, 4.779], [1.681, 11.124, 4.862], [2.385, 5.979, 9.196], [3.347, 10.188, 2.83], [3.368, 8.964, 5.816], [4.824, 7.284, 9.2], [10.25, 2.716, 5.71], [10.399, 5.331, 10.608], [6.38, 6.86, 0.592], [9.808, 9.935, 8.568], [9.691, 4.324, 7.969], [7.411, 9.221, 8.876], [2.974, 2.956, 1.759], [8.599, 3.476, 3.487], [10.393, 9.929, 0.119], [4.702, 1.768, 8.174], [5.776, 2.818, 1.377], [3.585, 7.314, 0.682], [0.854, 4.393, 6.675], [11.142, 6.61, 8.335], [1.048, 9.797, 7.162], [1.912, 2.626, 4.885], [11.113, 1.481, 3.351], [5.809, 4.79, 9.026], [9.172, 7.846, 9.931], [5.12, 7.472, 4.611], [6.593, 2.068, 10.396], [6.986, 0.412, 7.914], [5.248, 8.873, 1.999], [0.911, 1.454, 7.088], [0.947, 8.059, 10.36], [0.864, 11.015, 9.498], [0.88, 3.156, 9.189], [4.619, 5.182, 2.092], [10.336, 0.008, 5.849], [9.847, 1.487, 8.233], [10.825, 5.31, 2.744], [6.934, 6.429, 3.106], [4.639, 10.273, 8.861], [7.451, 1.885, 5.393], [8.956, 2.996, 10.21], [8.933, 5.874, 4.495], [1.77, 6.987, 6.333], [8.325, 0.242, 10.304], [2.62, 7.536, 3.419], [3.052, 9.751, 11.129], [3.027, 3.595, 7.676], [7.601, 9.423, 0.689]], "Te": [[1.207, 4.332, 2.035], [10.795, 1.139, 1.531], [8.513, 3.441, 5.418], [4.772, 5.966, 0.261], [6.983, 6.97, 4.942], [8.897, 8.189, 8.095], [2.637, 2.281, 8.97], [6.197, 9.987, 7.383], [3.106, 7.457, 8.286], [4.857, 9.651, 10.634], [8.895, 5.336, 2.674], [0.126, 6.11, 6.542], [6.588, 1.107, 0.966], [5.158, 10.073, 3.514], [8.918, 10.487, 4.814], [2.602, 10.544, 6.404], [8.9, 4.774, 9.659], [10.693, 8.457, 3.035], [4.492, 3.386, 2.704]], "Ti": [[11.075, 11.066, 7.967], [5.486, 2.972, 9.278], [0.542, 1.391, 5.059], [3.032, 3.681, 5.832], [8.156, 1.561, 9.082], [0.989, 9.922, 11.007], [3.376, 7.031, 4.993], [7.128, 8.161, 1.923], [2.896, 8.619, 1.962], [5.844, 6.07, 7.816], [8.807, 9.666, 10.545], [11.035, 2.944, 7.708], [5.91, 1.777, 6.617], [0.776, 6.324, 10.16]]}}, "run_times": ["melt and quench on the learned potential PET-MAD-S 1.6, 6 runs (99 to 102 atoms): 5,686 to 9,492 s each on 4 vCPUs (AMD EPYC, Intel Xeon).", "r²SCAN+rVV10 relaxation in VASP, 6 runs (99 to 102 atoms): 462 to 3,851 s each on 16 vCPUs (AMD EPYC, Intel Xeon).", "r²SCAN response to a field in VASP, 4 runs (99 to 102 atoms): 1,047 to 1,799 s each on 16 vCPUs (Intel Xeon).", "r²SCAN+rVV10 force constants in VASP, 4 runs (99 to 102 atoms): 490 to 697 s each on 16 vCPUs (Intel Xeon).", "r²SCAN+rVV10 elastic constants in VASP, 6 runs (99 to 102 atoms): 785 to 1,733 s each on 16 vCPUs (Intel Xeon).", "HSE06 levels in VASP, 4 runs (99 to 102 atoms): 238 to 329 s each on 16 vCPUs (AMD EPYC, Intel Xeon).", "r²SCAN optical spectrum in VASP, 4 runs (99 to 102 atoms): 527 to 937 s each on 16 vCPUs (AMD EPYC, Intel Xeon)."]}